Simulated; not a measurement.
{"formula": "Er3CrS6", "space_group": "Pnnm", "property": "Bader charges", "method": {"name": "r²SCAN, with Bader's analysis of the density", "program": "our DFT code", "known_error": "In our tests on ten compounds of lanthanides with 4f in the core, our DFT code's charge on the lanthanide was 0.03 to 0.08 e higher than VASP's, and no other element's differed by more."}, "notes": ["Sites are numbered by element in the order of the structure's list, and are given only where an element's atoms differ by 0.05 e or more.", "A Bader charge is not an oxidation state: in a salt it's usually smaller, and in an alloy it also counts how the atoms share the space.", "Our own script averages the atoms' charges, and gives any maximum of the density on a bond between two like atoms of a non-metal or metalloid to those atoms.", "The remaining notes are on the crystal's structure and ground state.", "Er is calculated as trivalent, with its 4f electrons held in the core, so their moment and levels are left out. Its PAW file is pslibrary's, regenerated with an added f projector that was set by agreement with VASP.", "r²SCAN can choose the wrong magnetic order, or give one to a crystal that really has none."], "caution": "The crystal's structure or ground state is in some doubt; see the notes after the results.", "values": {"mean_charges_e": {"Er": 1.96, "Cr": 1.42, "S": -1.22}, "charges_of_unlike_sites_e": {"Er1": 1.99, "Er2": 1.94, "Er3": 1.95, "S1": -1.29, "S2": -1.18, "S3": -1.25, "S4": -1.29, "S5": -1.15, "S6": -1.14}, "mean_basin_volumes_Å3": {"Er": 14.4, "Cr": 9.8, "S": 23.7}}, "structure": {"cell": {"a": 13.188, "b": 15.859, "c": 3.729}, "sites": [["Er", "4g", 0.2441, 0.0993, 0], ["Er", "4g", 0.3175, 0.8526, 0], ["Er", "4g", 0.4518, 0.2785, 0], ["Cr", "2a", 0, 0, 0], ["Cr", "2c", 0, 0.5, 0], ["S", "4g", 0.1049, 0.2474, 0], ["S", "4g", 0.119, 0.8902, 0], ["S", "4g", 0.1815, 0.4799, 0], ["S", "4g", 0.1879, 0.7103, 0], ["S", "4g", 0.4162, 0.576, 0], ["S", "4g", 0.4792, 0.0984, 0]], "relaxed_in": "r²SCAN", "starting_structure": "a measured one from the Crystallography Open Database"}, "ground_state": {"method": "r²SCAN", "program": "our DFT code", "energy_above_hull_meV_per_atom": 8, "magnetic_order_without_4f_moments": "ferromagnetic", "kind_of_order_is_decided_in_this_method": false}, "notes_on_the_results": {"notes": ["The remaining notes are on the crystal's structure and ground state.", "The magnetic order is undecided, since the lowest states are too close to rank with confidence.", "The gap depends on the order: in r²SCAN and on the same k-points, another state, with opposed spins and no net moment, has a gap that is 0.09 eV wider.", "Without a U, the gap in r²SCAN of a compound with moments on an open d shell can be several times too narrow."]}, "run_times": {"this_property": ["Our DFT code, r²SCAN single point with Bader charges (40 atoms, 60 k-points, spin-polarised): 1.7 min on 16 vCPUs (AMD EPYC)."]}}